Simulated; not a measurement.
{"formula": "BaNiNpO6", "space_group": "C2", "property": "magnetic ground state among collinear orders", "method": {"name": "r²SCAN+U (U = 2.4 eV on Ni)", "program": "dft", "known_error": "On oxides and halides with a U in our tests, it told rightly whether a magnet has a net moment or is an antiferromagnet in 158 of 184, missed measured ordered moments by 0.3 μB on average, and gave an order to 10 of 11 that really have none."}, "notes": ["The moments are spins alone, and a site's is that within a sphere whose radius is about 0.4 of its atom's shortest bond.", "A label such as O1 counts that element's sites, in the structure's order.", "The values with spin–orbit coupling rest on a further run, with no atom moved and the spins started along c. All the others leave it out.", "In our tests on oxides, the gap in r²SCAN with a U missed measured ones by 0.5 eV on average, and was about as often too wide as too narrow.", "With spin–orbit coupling a gap in r²SCAN+U is usually too narrow, so it needn't be nearer the real one than the gap without."], "caution": "Some of these results are doubtful; see the notes after them.", "structure": {"cell": {"a": 5.401, "b": 8.893, "c": 5.847, "beta": 92.12}, "sites": [["Ba", "2a", 0, 0, 0], ["Ni", "2b", 0, 0.6817, 0.5], ["Np", "2b", 0, 0.346, 0.5], ["O", "4c", 0.1222, 0.5229, 0.6893], ["O", "4c", 0.1778, 0.206, 0.7046], ["O", "4c", 0.1782, 0.8246, 0.6785]], "relaxed_in": "r²SCAN+U (U = 2.4 eV on Ni)", "starting_structure": "a calculated one from the Alexandria database"}, "values": {"magnetic_order": "antiferromagnetic", "kind_of_order_is_decided_in_this_method": true, "net_moment_μB_per_formula_unit": 0.0, "site_moments_μB": {"Ni": [0.98, -0.98], "O1": [0.06, -0.06], "O2": [0.06, -0.06], "O3": [0.03, -0.03]}, "with_spin_orbit": {"sizes_of_spin_moments_μB": {"Ni": 0.99}}, "without_it_on_the_same_k_points": {"sizes_of_spin_moments_μB": {"Ni": 0.98}}, "list_of_orders": [{"order": "the ground state's order (spins opposed in half of the Ni–Ni pairs at 5.20 Å and none at 5.85 Å)", "energy_meV_per_magnetic_atom": -1.1}, {"order": "spins opposed in half of the Ni–Ni pairs at 5.20 Å and all at 5.85 Å", "energy_meV_per_magnetic_atom": -1.1}, {"order": "spins opposed in none of the Ni–Ni pairs at 5.20 Å and all at 5.85 Å", "energy_meV_per_magnetic_atom": 0.0}, {"order": "parallel spins", "energy_meV_per_magnetic_atom": 0}, {"order": "spins opposed in all of the Ni–Ni pairs at 5.20 Å and all at 5.85 Å", "energy_meV_per_magnetic_atom": 0.4}]}, "ground_state": {"method": "r²SCAN+U", "program": "dft", "energy_above_hull_meV_per_atom": 134}, "notes_on_the_results": {"notes": ["By their coarse meshes of k-points, the list's energies can be several meV off.", "Spins are opposed in half of the Ni–Ni pairs at 5.20 Å and in all at 5.40 Å. The spins form alternating (110) layers, 4.6 Å apart.", "This is the lowest state found from seven collinear starts. The list's distances and energies, per Ni, are from rougher runs with fewer k-points, on the structure relaxed from parallel spins. With the full k-points, and relaxed only where that promised a gain, this state lies 1.1 meV per Ni below parallel spins. Relaxing this order promised next to no gain, so its structure is the one to which the parallel start relaxed. The list leaves out further states, from +0.5 up.", "The electrons with a U may settle in several states, and this is the lowest that a search found in this cell."]}}